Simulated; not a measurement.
{"formula": "YCu4P3", "space_group": "P4/nmm", "property": "orbital make-up of the electronic states", "method": {"name": "r²SCAN, with Löwdin's projections of the states", "program": "our DFT code", "known_error": "In our tests on 61 crystals, our DFT code and VASP agreed within 0.05 eV on a centre and 1 point on a share nine times in ten, but another choice of orbitals often changes a share by 10 to 60% of itself, and typically moves a centre by 0.1 eV, or by 0.3 for an early metal's d and 0.7 for a metal's p."}, "notes": ["Our DFT code projects the states on free atoms' orbitals, made orthogonal by Löwdin's method, and our own script averages over energy, so counts and shares are approximate.", "A shell's centre is the mean energy of the middle 80% of its filled states, over all its element's atoms, and its marks are the means around their 10% and 90% points. Its count includes its share of the bonds, so a formally empty shell has one too.", "Energies are from the Fermi level, and states are counted down to −12 eV, or −17 for Y 4d and P 3p. A shell may have gaps between its marks, so its centre is a mean and needn't be a level. Weight in a distant band can pull a mark far out, and the centre too.", "Densities of states are of both spins, and are converged to about 5%, except beside narrow peaks and in dips. Those at the Fermi level are averaged over about 0.1 eV, so beside a steep edge they take in its tail.", "The rest of the states lies in shells that aren't named, such as most elements' outer s, or in no orbital, as between the atoms. Most metals' empty p shells aren't projected on, so their neighbours' counts and shares take in part of that weight.", "The d shell of Y is wide enough to take in part of the neighbours' states, so its weight in the filled states and at the Fermi level can be too high."], "structure": {"origin_choice": 2, "cell": {"a": 5.68, "c": 7.24}, "sites": [["Y", "2c", 0.25, 0.25, 0.0319], ["Cu", "8j", 0.0226, 0.0226, 0.6786], ["P", "2c", 0.25, 0.25, 0.4688], ["P", "4f", 0.75, 0.25, 0.1535]], "relaxed_in": "r²SCAN", "starting_structure": "a calculated one, made by putting other elements into a structure from the Materials Project or the Crystallography Open Database and relaxing it with the learned potential PET-OMat"}, "values": {"filled_shells": {"Y 4d": {"electrons_per_atom": 2.3, "centre_eV": -3.96, "lower_mark_eV": null, "upper_mark_eV": -0.8}, "Cu 3d": {"electrons_per_atom": 9.7, "centre_eV": -3.8, "lower_mark_eV": -5.4, "upper_mark_eV": -2.4}, "P 3p": {"electrons_per_atom": 4.1, "centre_eV": -5.0, "lower_mark_eV": -7.7, "upper_mark_eV": -1.3}}, "states_at_the_fermi_level_per_eV_per_atom": 0.14, "mean_states_per_eV_per_atom_in_ranges_from_the_fermi_level": {"−1.5 to 0 eV": 0.3, "−0.3 to 0 eV": 0.18, "0 to 0.3 eV": 0.11, "0 to 1.5 eV": 0.29}, "shares_at_the_fermi_level_percent": {"P 3p": 42, "Cu 3d": 22, "Y 4d": 20, "the rest": 17}, "states_at_the_fermi_level_per_eV_per_atom_of_its_element": {"Y 4d": 0.22, "Cu 3d": 0.059, "P 3p": 0.15}}, "ground_state": {"method": "r²SCAN", "program": "our DFT code", "energy_above_hull_meV_per_atom": 61, "magnetic_order": "none"}, "notes_on_the_results": {"notes": ["Part of Y 4d lies far down, among the s bands, which pull its lower mark down to −10.5 eV, so that isn't given as a value.", "Within 1.5 eV of the Fermi level the density of states, per eV and atom and averaged over about 0.1 eV, is highest (0.76) at +1.20 eV. Within 1.5 eV of the Fermi level it is lowest (0.089) at +0.60 eV."]}, "run_times": {"this_property": ["Our DFT code, r²SCAN single point with density of states (16 atoms, 180 k-points, 1,296-point k-mesh for the density of states): 27 s on 16 vCPUs (AMD EPYC)."]}}